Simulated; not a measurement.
{"formula": "Ba4Hf3O10", "space_group": "I4/mmm", "property": "point defect", "of": {"defect": "interstitial H"}, "method": {"name": "HSE06 supercell at one k-point, with the atoms held where r²SCAN left them after a search in PBEsol, and corrected for its size", "program": "VASP 6.6.1, with our DFT code for the band gap and the permittivities, and pydefect 0.10.1 for the correction", "known_error": "Hydrogen's levels were 0.09 eV from measured ones on average in eight semiconductors, though in wide gaps it came out deep where a shallow state is also seen."}, "notes": ["Charges from +1 to −1 were calculated, in a supercell of 85 atoms whose images lie 9.3 Å apart. There, at one mean-value k-point, away from Γ, VASP relaxed eleven defect structures with PBEsol, and then, with r²SCAN, the best at each charge that the defect held. A relaxation stops, often at its first step in the second functional, once it is predicted to gain under 4 meV more in the first or 8 meV in the second, and that gain is counted. One that runs out of steps may have up to 50 meV left. The size correction (after Kumagai and Oba) uses a static permittivity of 24 to 35 by axis.", "Only its likeliest places were calculated, so a lower one may have been missed. Only the nearest neighbours are listed, so longer bonds may be left out.", "The remaining notes are on the crystal's structure and ground state.", "The gap in r²SCAN is typically 20 to 30% too narrow, by our tests."], "caution": "Some of these results are doubtful; see the notes after them.", "structure": {"cell": {"a": 4.175, "c": 30.163}, "sites": [["Ba", "4e", 0, 0, 0.2963], ["Ba", "4e", 0, 0, 0.4312], ["Hf", "2a", 0, 0, 0], ["Hf", "4e", 0, 0, 0.1394], ["O", "4c", 0, 0.5, 0], ["O", "4e", 0, 0, 0.0693], ["O", "4e", 0, 0, 0.2082], ["O", "8g", 0, 0.5, 0.1386]], "relaxed_in": "r²SCAN", "starting_structure": "a calculated one from the Alexandria database"}, "values": {"host_band_gap_eV": 5.19, "stable_charges": [1, -1], "transition_levels": [{"charges": "+1/-1", "above_valence_band_eV": 3.33, "below_conduction_band_eV": 1.85}]}, "ground_state": {"method": "r²SCAN", "program": "our DFT code", "energy_above_hull_meV_per_atom": 0, "magnetic_order": "none"}, "notes_on_the_results": {"notes": ["VASP then ran HSE06 on four of the defect's structures and on the perfect cell, with the atoms held. Those are the states that were stable in r²SCAN or might become so, and the hybrid hasn't tested any other charge. The valence-band top is the perfect cell's highest level, moved by r²SCAN's step from its k-point to the true top, and the gap of 5.2 eV is HSE06's by our DFT code. These values leave out spin–orbit coupling, which narrows the ground state's gap by 0.04 eV.", "As the Fermi level rises through the gap, the defect's charge goes from +1 to −1. (+1/−1) lies 3.33 eV above the valence-band top and 1.85 eV below the conduction-band bottom. It takes more than one electron at once (negative U), and there the charge 0 lies 1.17 eV higher.", "Counting from the valence-band top, the study from r²SCAN's energies, in the same gap, has (+1/−1) at 3.25 eV.", "At a charge of +1, it has 1 O at 0.96 Å. At a charge of −1, it has 4 Ba at 2.46 Å and 4 O at 2.70 Å.", "HSE06 often makes so wide a gap too narrow, by a few tenths of an eV or, in the widest, by over 2 eV, so levels may lie further from one edge or both than is given, and one just inside the true gap may be missed."]}, "run_times": {"this_property": ["Our DFT code, r²SCAN single point (17 atoms, 49 k-points): 12 s on 4 vCPUs (AMD EPYC).", "Our DFT code, HSE06 single point with band energies (17 atoms, 25 k-points, bands at 3 k-points): 51 s on 16 vCPUs (AMD EPYC).", "Our DFT code, r²SCAN single point with band energies (17 atoms, 81 k-points, bands at 4 k-points): 15 s on 4 vCPUs (AMD EPYC).", "Our DFT code, r²SCAN DFPT Γ-point phonons, permittivity and Born charges with their ground state (17 atoms, 49 k-points, further k-points of its own for the field's response): 48 s on 16 vCPUs (AMD EPYC).", "pydefect, finite-size charge corrections, 19 runs: 2 to 5 s each on 4 vCPUs (AMD EPYC), summing to 53 s.", "Its runs, timed or not, include those on the perfect crystal, and the semilocal search for the defect's structures."]}}